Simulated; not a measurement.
{"formula": "Ag6MgMo10O33", "space_group": "P1", "property": "electric field gradients and quadrupole couplings", "method": {"name": "r²SCAN+U (U = 2.7 eV on Mo)", "program": "dft", "known_error": "In our tests on 74 crystals, none a known magnet or with a U, 83 quadrupole couplings lay typically 10% from the measured ones, but small ones can be far off, and in four salts with nearly degenerate d orbitals Fe's Mössbauer splittings were mostly 1.6 to 3 times too large."}, "notes": ["The gradients are for atoms at rest. Vzz is the tensor's principal value of largest size. A coupling is the size of eQVzz/h, for the isotope's tabulated quadrupole moment Q (Stone, IAEA, INDC(NDS)-0833, 2021). A site's number counts its element's sites in the structure's order.", "The gradients are those of the magnetic state, whose order, uneven filling of the orbitals or slight distortion can give a site a gradient or an asymmetry that the structure's symmetry forbids. Where it makes a site's atoms differ, the largest is given. An NQR line leaves out the hyperfine field of that order, which would split it.", "The remaining notes are on the crystal's structure and ground state.", "The gap in r²SCAN+U may be too narrow, but a U on Mo or W can also open a gap in a crystal that is really a metal.", "r²SCAN+U can choose the wrong magnetic order, or give one to a crystal that really has none.", "A U can give moments to a compound with one d electron that really has none, as it does the metal SrVO₃, and VO₂, whose ions really pair."], "caution": "Some of these results are doubtful; see the notes after them.", "structure": {"cell": {"a": 7.464, "b": 8.884, "c": 11.308, "alpha": 71.58, "beta": 77.36, "gamma": 76.3}, "sites": [["Ag", "1a", 0, 0, 0], ["Ag", "1a", 0.1112, 0.4365, 0.4141], ["Ag", "1a", 0.0854, 0.609, 0.1007], ["Ag", "1a", 0.6449, 0.3998, 0.4139], ["Ag", "1a", 0.6998, 0.0414, 0.498], ["Ag", "1a", 0.9472, 0.4237, 0.945], ["Mg", "1a", 0.775, 0.6441, 0.5619], ["Mo", "1a", 0.0949, 0.1938, 0.235], ["Mo", "1a", 0.1793, 0.0156, 0.5688], ["Mo", "1a", 0.1656, 0.8191, 0.3226], ["Mo", "1a", 0.3029, 0.2721, 0.7023], ["Mo", "1a", 0.405, 0.7706, 0.7899], ["Mo", "1a", 0.5381, 0.2293, 0.1743], ["Mo", "1a", 0.5201, 1.0286, 0.9349], ["Mo", "1a", 0.6041, 0.8274, 0.2695], ["Mo", "1a", 0.8134, 0.2405, 0.7133], ["Mo", "1a", 0.8808, 0.8158, 0.7897], ["O", "1a", 0.1012, 0.1976, 0.6793], ["O", "1a", 0.024, 0.6821, 0.4283], ["O", "1a", 0.1731, 0.178, 0.4289], ["O", "1a", 0.1548, 0.8444, 0.754], ["O", "1a", 0.1296, 0.8191, 0.1764], ["O", "1a", 0.2027, 0.4129, 0.7816], ["O", "1a", 0.2165, 0.8568, 0.5038], ["O", "1a", 0.285, 0.3304, 0.1787], ["O", "1a", 0.3313, 0.0041, 0.2577], ["O", "1a", 0.2989, 0.0581, 0.876], ["O", "1a", 0.362, 0.3802, 0.5454], ["O", "1a", 0.3442, 0.6471, 0.9371], ["O", "1a", 0.401, -0.0001, 0.6221], ["O", "1a", 0.4115, 0.6985, 0.3227], ["O", "1a", 0.4896, 0.1883, 0.001], ["O", "1a", 0.5597, 0.2161, 0.3281], ["O", "1a", 0.5266, 0.6502, 0.6944], ["O", "1a", 0.554, 0.203, 0.7368], ["O", "1a", 0.5246, 0.8673, 0.0693], ["O", "1a", 0.6643, 0.3728, 0.0857], ["O", "1a", 0.5936, 0.8551, 0.8191], ["O", "1a", 0.6924, 0.0209, 0.1769], ["O", "1a", 0.6427, 0.8148, 0.421], ["O", "1a", 0.8052, 0.4151, 0.5626], ["O", "1a", 0.8057, 0.3333, 0.8248], ["O", "1a", 0.7932, 0.015, 0.871], ["O", "1a", 0.785, 0.6885, 0.2243], ["O", "1a", 0.9187, 0.3443, 0.2756], ["O", "1a", 0.8822, 0.726, 0.6698], ["O", "1a", 0.9047, 0.0421, 0.6285], ["O", "1a", 0.9049, 0.6837, 0.941], ["O", "1a", 0.9865, 1.0115, 0.3369], ["O", "1a", 1.06, 0.19, 0.0894]], "relaxed_in": "r²SCAN+U (U = 2.7 eV on Mo)", "starting_structure": "a calculated one from the Materials Project"}, "values": {"sites": {"Ag1": {"Vzz_1e21_V_per_m2": -7.64, "asymmetry": 0.77}, "Ag2": {"Vzz_1e21_V_per_m2": -9.75, "asymmetry": 0.7}, "Ag3": {"Vzz_1e21_V_per_m2": 4.89, "asymmetry": 0.77}, "Ag4": {"Vzz_1e21_V_per_m2": 12.3, "asymmetry": 0.07}, "Ag5": {"Vzz_1e21_V_per_m2": 8.02, "asymmetry": 0.63}, "Ag6": {"Vzz_1e21_V_per_m2": 4.48, "asymmetry": 0.88}, "Mg": {"Vzz_1e21_V_per_m2": -1.4, "asymmetry": 0.15, "Vzz_axis": "at 28° to its shortest bond (to O)", "isotope": "25Mg", "quadrupole_coupling_size_MHz": 6.73, "highest_NQR_line_MHz": 2.01}, "Mo1": {"Vzz_1e21_V_per_m2": 8.11, "asymmetry": 0.53, "isotope": "95Mo", "quadrupole_coupling_size_MHz": 4.31, "highest_NQR_line_MHz": 1.23}, "Mo2": {"Vzz_1e21_V_per_m2": -6.54, "asymmetry": 0.28, "isotope": "95Mo", "quadrupole_coupling_size_MHz": 3.48, "highest_NQR_line_MHz": 1.03}, "Mo3": {"Vzz_1e21_V_per_m2": -8.11, "asymmetry": 0.8, "isotope": "95Mo", "quadrupole_coupling_size_MHz": 4.31, "highest_NQR_line_MHz": 1.18}, "Mo4": {"Vzz_1e21_V_per_m2": 12.9, "asymmetry": 0.65, "isotope": "95Mo", "quadrupole_coupling_size_MHz": 6.89, "highest_NQR_line_MHz": 1.93}, "Mo5": {"Vzz_1e21_V_per_m2": 13.9, "asymmetry": 0.5, "isotope": "95Mo", "quadrupole_coupling_size_MHz": 7.4, "highest_NQR_line_MHz": 2.12}, "Mo6": {"Vzz_1e21_V_per_m2": 10.2, "asymmetry": 0.49, "isotope": "95Mo", "quadrupole_coupling_size_MHz": 5.44, "highest_NQR_line_MHz": 1.57}, "Mo7": {"Vzz_1e21_V_per_m2": -8.49, "asymmetry": 0.4, "isotope": "95Mo", "quadrupole_coupling_size_MHz": 4.52, "highest_NQR_line_MHz": 1.32}, "Mo8": {"Vzz_1e21_V_per_m2": -8.61, "asymmetry": 0.89, "isotope": "95Mo", "quadrupole_coupling_size_MHz": 4.58, "highest_NQR_line_MHz": 1.23}, "Mo9": {"Vzz_1e21_V_per_m2": 6.0, "asymmetry": 0.42, "isotope": "95Mo", "quadrupole_coupling_size_MHz": 3.19, "highest_NQR_line_MHz": 0.928}, "Mo10": {"Vzz_1e21_V_per_m2": -6.13, "asymmetry": 0.44, "isotope": "95Mo", "quadrupole_coupling_size_MHz": 3.26, "highest_NQR_line_MHz": 0.945}, "O1": {"Vzz_1e21_V_per_m2": 4.93, "asymmetry": 0.73, "isotope": "17O", "quadrupole_coupling_size_MHz": 3.05, "highest_NQR_line_MHz": 0.844}, "O2": {"Vzz_1e21_V_per_m2": 5.11, "asymmetry": 0.84, "isotope": "17O", "quadrupole_coupling_size_MHz": 3.16, "highest_NQR_line_MHz": 0.859}, "O3": {"Vzz_1e21_V_per_m2": -0.86, "asymmetry": 0.86, "isotope": "17O", "quadrupole_coupling_size_MHz": 0.535, "highest_NQR_line_MHz": 0.145}, "O4": {"Vzz_1e21_V_per_m2": 5.49, "asymmetry": 0.49, "isotope": "17O", "quadrupole_coupling_size_MHz": 3.4, "highest_NQR_line_MHz": 0.978}, "O5": {"Vzz_1e21_V_per_m2": -2.89, "asymmetry": 0.49, "isotope": "17O", "quadrupole_coupling_size_MHz": 1.79, "highest_NQR_line_MHz": 0.514}, "O6": {"Vzz_1e21_V_per_m2": -2.66, "asymmetry": 0.86, "isotope": "17O", "quadrupole_coupling_size_MHz": 1.65, "highest_NQR_line_MHz": 0.445}, "O7": {"Vzz_1e21_V_per_m2": -2.06, "asymmetry": 0.6, "isotope": "17O", "quadrupole_coupling_size_MHz": 1.27, "highest_NQR_line_MHz": 0.36}, "O8": {"Vzz_1e21_V_per_m2": -4.32, "asymmetry": 0.54, "isotope": "17O", "quadrupole_coupling_size_MHz": 2.68, "highest_NQR_line_MHz": 0.764}, "O9": {"Vzz_1e21_V_per_m2": -5.98, "asymmetry": 0.25, "isotope": "17O", "quadrupole_coupling_size_MHz": 3.7, "highest_NQR_line_MHz": 1.1}, "O10": {"Vzz_1e21_V_per_m2": -3.71, "asymmetry": 0.56, "isotope": "17O", "quadrupole_coupling_size_MHz": 2.3, "highest_NQR_line_MHz": 0.654}, "O11": {"Vzz_1e21_V_per_m2": 3.47, "asymmetry": 0.94, "isotope": "17O", "quadrupole_coupling_size_MHz": 2.15, "highest_NQR_line_MHz": 0.574}, "O12": {"Vzz_1e21_V_per_m2": 2.16, "asymmetry": 0.39, "isotope": "17O", "quadrupole_coupling_size_MHz": 1.33, "highest_NQR_line_MHz": 0.39}, "O13": {"Vzz_1e21_V_per_m2": -3.97, "asymmetry": 0.7, "isotope": "17O", "quadrupole_coupling_size_MHz": 2.46, "highest_NQR_line_MHz": 0.683}, "O14": {"Vzz_1e21_V_per_m2": -4.02, "asymmetry": 0.28, "isotope": "17O", "quadrupole_coupling_size_MHz": 2.49, "highest_NQR_line_MHz": 0.735}, "O15": {"Vzz_1e21_V_per_m2": -2.41, "asymmetry": 0.68, "isotope": "17O", "quadrupole_coupling_size_MHz": 1.49, "highest_NQR_line_MHz": 0.416}, "O16": {"Vzz_1e21_V_per_m2": -3.36, "asymmetry": 0.4, "isotope": "17O", "quadrupole_coupling_size_MHz": 2.08, "highest_NQR_line_MHz": 0.606}, "O17": {"Vzz_1e21_V_per_m2": -2.94, "asymmetry": 0.59, "isotope": "17O", "quadrupole_coupling_size_MHz": 1.82, "highest_NQR_line_MHz": 0.514}, "O18": {"Vzz_1e21_V_per_m2": 5.27, "asymmetry": 0.51, "isotope": "17O", "quadrupole_coupling_size_MHz": 3.26, "highest_NQR_line_MHz": 0.935}, "O19": {"Vzz_1e21_V_per_m2": -1.86, "asymmetry": 0.51, "isotope": "17O", "quadrupole_coupling_size_MHz": 1.15, "highest_NQR_line_MHz": 0.331}, "O20": {"Vzz_1e21_V_per_m2": -2.52, "asymmetry": 0.71, "isotope": "17O", "quadrupole_coupling_size_MHz": 1.56, "highest_NQR_line_MHz": 0.433}, "O21": {"Vzz_1e21_V_per_m2": 5.33, "asymmetry": 0.82, "isotope": "17O", "quadrupole_coupling_size_MHz": 3.3, "highest_NQR_line_MHz": 0.898}, "O22": {"Vzz_1e21_V_per_m2": -4.36, "asymmetry": 0.75, "isotope": "17O", "quadrupole_coupling_size_MHz": 2.7, "highest_NQR_line_MHz": 0.744}, "O23": {"Vzz_1e21_V_per_m2": -3.04, "asymmetry": 0.41, "isotope": "17O", "quadrupole_coupling_size_MHz": 1.88, "highest_NQR_line_MHz": 0.547}, "O24": {"Vzz_1e21_V_per_m2": -4.12, "asymmetry": 0.75, "isotope": "17O", "quadrupole_coupling_size_MHz": 2.55, "highest_NQR_line_MHz": 0.703}, "O25": {"Vzz_1e21_V_per_m2": -2.57, "asymmetry": 0.57, "isotope": "17O", "quadrupole_coupling_size_MHz": 1.59, "highest_NQR_line_MHz": 0.451}, "O26": {"Vzz_1e21_V_per_m2": 3.38, "asymmetry": 0.53, "isotope": "17O", "quadrupole_coupling_size_MHz": 2.09, "highest_NQR_line_MHz": 0.599}, "O27": {"Vzz_1e21_V_per_m2": 2.68, "asymmetry": 0.82, "isotope": "17O", "quadrupole_coupling_size_MHz": 1.66, "highest_NQR_line_MHz": 0.453}, "O28": {"Vzz_1e21_V_per_m2": 4.17, "asymmetry": 0.55, "isotope": "17O", "quadrupole_coupling_size_MHz": 2.58, "highest_NQR_line_MHz": 0.735}, "O29": {"Vzz_1e21_V_per_m2": 1.91, "asymmetry": 0.68, "isotope": "17O", "quadrupole_coupling_size_MHz": 1.18, "highest_NQR_line_MHz": 0.33}, "O30": {"Vzz_1e21_V_per_m2": 3.33, "asymmetry": 0.23, "isotope": "17O", "quadrupole_coupling_size_MHz": 2.06, "highest_NQR_line_MHz": 0.612}, "O31": {"Vzz_1e21_V_per_m2": -2.03, "asymmetry": 0.98, "isotope": "17O", "quadrupole_coupling_size_MHz": 1.25, "highest_NQR_line_MHz": 0.333}, "O32": {"Vzz_1e21_V_per_m2": -4.43, "asymmetry": 0.37, "isotope": "17O", "quadrupole_coupling_size_MHz": 2.75, "highest_NQR_line_MHz": 0.803}, "O33": {"Vzz_1e21_V_per_m2": -2.73, "asymmetry": 0.78, "isotope": "17O", "quadrupole_coupling_size_MHz": 1.69, "highest_NQR_line_MHz": 0.463}}}, "ground_state": {"method": "r²SCAN+U", "program": "dft", "energy_above_hull_meV_per_atom": 51, "magnetic_order": "antiferromagnetic"}, "notes_on_the_results": {"notes": ["Where the asymmetry is near 1, Vzz's sign and axis say little.", "The remaining notes are on the crystal's structure and ground state.", "The crystal's relaxation moved far from the starting structure.", "The electrons with a U may settle in several states, and this is the lowest that a search found in this cell.", "A U works against bonds between atoms of Mo or W, and favours moments in their place. In this crystal, atoms of Mo or W have moments, and their polyhedra share edges or faces. Not all such neighbours really bond. But if these do, their moments, their couplings and the gap may be false, and a form with shorter bonds may be more stable. An oxide may also seem much more stable than it is: of 36 with such moments, the U lowered the energy above the hull in 28, and by over 100 meV per atom in 11."]}, "run_times": {"this_property": ["r²SCAN+U single point with electric field gradients (100 atoms, 36 k-points, spin-polarised): 12 min on 32 vCPUs (AMD EPYC)."]}}